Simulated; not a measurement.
{"material": "amorphous Zr₀.₉Ba₀.₁O₁.₉ on 4H-SiC", "family": "amorphous insulators on GaN and silicon carbide", "design": {"channel": "4H-SiC", "host": "Zr", "guest": "Ba", "share": 0.1, "nitrogen": 0}, "what": "one periodic stack of amorphous Zr₀.₉Ba₀.₁O₁.₉ and 4H-SiC(0001), with two interfaces", "formula": "Ba3Zr28C120H24O71Si120", "method": "Quenched from the melt with the learned potential PET-MAD, and partly relaxed in r²SCAN with the channel's inner planes held. The barriers use this stack's line-up, HSE06 edges for the channel, and dielectric-dependent PBE0 edges for the vibrating glass. The channel is two mirrored halves, whose backs are capped with hydrogen and face each other across a gap.", "check_against_measurements": {"summary": "Barriers for holes were compared with 18 photoemission values from three groups, mostly of simple oxides on GaN. A change of insulator within one group's values was 0.63 eV off, against 1.03 eV for predicting no change, but among the metal oxides alone it was hardly better than predicting no change. Barriers for electrons failed the same check (1.6 eV off, no better than no change), and oxynitrides, the interface's own dipole and the other properties are unchecked.", "properties": {"barrier for holes": {"bar": "missed, with an error in a change of 0.63 eV, where 0.5 was allowed and predicting no change gives 1.03", "least_change_taken_as_resolved": "0.65 eV"}}, "failed": {"barrier for electrons": "an error in a change of 1.63 eV, against a bar of 0.50 and 1.60 for predicting no change"}}, "known_limit": "Against 12 measured cases on GaN and SiC, ten of this method's conduction edges were within about 0.8 eV, as often high as low. MgO's was about 3 eV too low, and that of an oxide of Al and Ti 1.5 eV too high. So a change in the barrier for electrons between insulators was no better than predicting none.", "caveats": ["By our own rule, a cell is partly crystallised if its cations' strongest Bragg peak is over half a perfect crystal's. Glassy ones have 0.15 to 0.4 of it, and some lie between.", "The hybrid's gaps of these glasses can miss those of real films by about 2 eV either way. Silica's is 9.9 eV against a measured 8.9 (Afanas'ev and Stesmans, 2000), and MgO's barriers on GaN are 2.3 eV for holes and 0.1 for electrons, against a measured 1.2 and 2.8 (Supardan and colleagues, 2019)."], "quench_ps": 14.1, "partly_crystallised": false, "strongest_bragg_peak_of_the_cations": 0.445, "barriers_ev": {"electrons": 0.218, "holes": 2.222}, "r2scan_gap_at_one_k_point_ev": 2.378, "largest_force_left_ev_angstrom": 0.096, "structure_from_learned_potential": {"lattice_angstrom": [[9.228, 5.328, 0.0], [-9.228, 5.328, 0.0], [0.0, 0.0, 44.115]], "sites_fractional": [["Si", 0.9959, 0.5006, 0.6201], ["Si", 0.1666, 0.832, 0.6221], ["Si", 0.0028, 0.0087, 0.624], ["Si", 0.1747, 0.3407, 0.6201], ["Si", 0.332, 0.6664, 0.6197], ["Si", 0.3352, 0.1676, 0.6217], ["Si", 0.5032, 0.5022, 0.6183], ["Si", 0.6686, 0.8354, 0.6209], ["Si", 0.4976, 0.9977, 0.6222], ["Si", 0.6663, 0.3321, 0.6205], ["Si", 0.8317, 0.6656, 0.6235], ["Si", 0.8375, 0.1708, 0.6229], ["C", 0.1647, 0.6664, 0.6067], ["C", 0.3326, 0.9991, 0.6075], ["C", 0.1693, 0.1694, 0.6075], ["C", 0.3371, 0.5044, 0.6054], ["C", 0.5001, 0.8337, 0.6071], ["C", 0.5003, 0.3321, 0.6064], ["C", 0.671, 0.6703, 0.6068], ["C", 0.8355, 0.0034, 0.6079], ["C", 0.6668, 0.1645, 0.6083], ["C", 0.8311, 0.5011, 0.6066], ["C", 0.9996, 0.836, 0.6099], ["C", 0.0025, 0.3364, 0.6072], ["Si", 0.1661, 0.6667, 0.5639], ["Si", 0.333, 0.9997, 0.5645], ["Si", 0.1668, 0.1666, 0.5645], ["Si", 0.3337, 0.5007, 0.5633], ["Si", 0.5001, 0.8337, 0.5642], ["Si", 0.4998, 0.3325, 0.5638], ["Si", 0.6682, 0.6678, 0.5641], ["Si", 0.8341, 0.0009, 0.5648], ["Si", 0.6666, 0.1658, 0.5647], ["Si", 0.8328, 0.5006, 0.564], ["Si", 0.9996, 0.834, 0.5654], ["Si", 0.0001, 0.3336, 0.5643], ["C", 0.1667, 0.5, 0.55], ["C", 0.3333, 0.8333, 0.55], ["C", 0.1667, 1.0, 0.55], ["C", 0.3333, 0.3333, 0.55], ["C", 0.5, 0.6667, 0.55], ["C", 0.5, 0.1667, 0.55], ["C", 0.6667, 0.5, 0.55], ["C", 0.8333, 0.8333, 0.55], ["C", 0.6667, 1.0, 0.55], ["C", 0.8333, 0.3333, 0.55], ["C", 0.0, 0.6667, 0.55], ["C", 0.0, 0.1667, 0.55], ["Si", 0.1667, 0.5, 0.5071], ["Si", 0.3333, 0.8333, 0.5071], ["Si", 0.1667, 1.0, 0.5071], ["Si", 0.3333, 0.3333, 0.5071], ["Si", 0.5, 0.6667, 0.5071], ["Si", 0.5, 0.1667, 0.5071], ["Si", 0.6667, 0.5, 0.5071], ["Si", 0.8333, 0.8333, 0.5071], ["Si", 0.6667, 1.0, 0.5071], ["Si", 0.8333, 0.3333, 0.5071], ["Si", 0.0, 0.6667, 0.5071], ["Si", 0.0, 0.1667, 0.5071], ["C", 0.1667, 0.6667, 0.4928], ["C", 0.3333, 0.0, 0.4928], ["C", 0.1667, 0.1667, 0.4928], ["C", 0.3333, 0.5, 0.4928], ["C", 0.5, 0.8333, 0.4928], ["C", 0.5, 0.3333, 0.4928], ["C", 0.6667, 0.6667, 0.4928], ["C", 0.8333, 0.0, 0.4928], ["C", 0.6667, 0.1667, 0.4928], ["C", 0.8333, 0.5, 0.4928], ["C", 0.0, 0.8333, 0.4928], ["C", 0.0, 0.3333, 0.4928], ["Si", 0.1667, 0.6667, 0.45], ["Si", 0.3333, 0.0, 0.45], ["Si", 0.1667, 0.1667, 0.45], ["Si", 0.3333, 0.5, 0.45], ["Si", 0.5, 0.8333, 0.45], ["Si", 0.5, 0.3333, 0.45], ["Si", 0.6667, 0.6667, 0.45], ["Si", 0.8333, 0.0, 0.45], ["Si", 0.6667, 0.1667, 0.45], ["Si", 0.8333, 0.5, 0.45], ["Si", 0.0, 0.8333, 0.45], ["Si", 0.0, 0.3333, 0.45], ["C", 1.0, 0.5, 0.4358], ["C", 0.1667, 0.8333, 0.4358], ["C", 0.0, 0.0, 0.4358], ["C", 0.1667, 0.3333, 0.4358], ["C", 0.3333, 0.6667, 0.4358], ["C", 0.3333, 0.1667, 0.4358], ["C", 0.5, 0.5, 0.4358], ["C", 0.6667, 0.8333, 0.4358], ["C", 0.5, 1.0, 0.4358], ["C", 0.6667, 0.3333, 0.4358], ["C", 0.8333, 0.6667, 0.4358], ["C", 0.8333, 0.1667, 0.4358], ["Si", 1.0, 0.5, 0.3929], ["Si", 0.1667, 0.8333, 0.3929], ["Si", 0.0, 0.0, 0.3929], ["Si", 0.1667, 0.3333, 0.3929], ["Si", 0.3333, 0.6667, 0.3929], ["Si", 0.3333, 0.1667, 0.3929], ["Si", 0.5, 0.5, 0.3929], ["Si", 0.6667, 0.8333, 0.3929], ["Si", 0.5, 1.0, 0.3929], ["Si", 0.6667, 0.3333, 0.3929], ["Si", 0.8333, 0.6667, 0.3929], ["Si", 0.8333, 0.1667, 0.3929], ["C", 0.1667, 0.6667, 0.3786], ["C", 0.3333, 0.0, 0.3786], ["C", 0.1667, 0.1667, 0.3786], ["C", 0.3333, 0.5, 0.3786], ["C", 0.5, 0.8333, 0.3786], ["C", 0.5, 0.3333, 0.3786], ["C", 0.6667, 0.6667, 0.3786], ["C", 0.8333, 0.0, 0.3786], ["C", 0.6667, 0.1667, 0.3786], ["C", 0.8333, 0.5, 0.3786], ["C", 0.0, 0.8333, 0.3786], ["C", 0.0, 0.3333, 0.3786], ["H", 0.1667, 0.6667, 0.3544], ["H", 0.3333, 0.0, 0.3544], ["H", 0.1667, 0.1667, 0.3544], ["H", 0.3333, 0.5, 0.3544], ["H", 0.5, 0.8333, 0.3544], ["H", 0.5, 0.3333, 0.3544], ["H", 0.6667, 0.6667, 0.3544], ["H", 0.8333, 0.0, 0.3544], ["H", 0.6667, 0.1667, 0.3544], ["H", 0.8333, 0.5, 0.3544], ["H", 0.0, 0.8333, 0.3544], ["H", 0.0, 0.3333, 0.3544], ["Si", 0.9998, 0.5018, 0.9996], ["Si", 0.1661, 0.8343, 0.9993], ["Si", 0.0001, 0.0035, 0.0002], ["Si", 0.1654, 0.3378, 0.0012], ["Si", 0.3321, 0.6688, 0.0012], ["Si", 0.3311, 0.1725, 0.9976], ["Si", 0.4982, 0.5036, 0.9998], ["Si", 0.6702, 0.8381, 0.0013], ["Si", 0.5002, 0.9967, 0.9986], ["Si", 0.6648, 0.3373, 0.998], ["Si", 0.8356, 0.6706, 0.999], ["Si", 0.8324, 0.1692, 0.0], ["C", 0.165, 0.668, 0.0144], ["C", 0.3333, 0.0039, 0.0121], ["C", 0.1663, 0.1699, 0.0139], ["C", 0.3334, 0.5022, 0.0148], ["C", 0.5011, 0.8335, 0.0151], ["C", 0.4986, 0.3363, 0.0132], ["C", 0.6678, 0.6681, 0.0136], ["C", 0.8344, 0.004, 0.0148], ["C", 0.6649, 0.1695, 0.0129], ["C", 0.8329, 0.5024, 0.0131], ["C", 1.0, 0.8356, 0.0139], ["C", 0.9987, 0.3362, 0.0146], ["Si", 0.1662, 0.6669, 0.0571], ["Si", 0.3334, 0.0011, 0.0559], ["Si", 0.1669, 0.167, 0.0568], ["Si", 0.3337, 0.5003, 0.0574], ["Si", 0.5003, 0.8336, 0.0573], ["Si", 0.4997, 0.3335, 0.0564], ["Si", 0.6669, 0.6665, 0.0569], ["Si", 0.8335, 0.0009, 0.0573], ["Si", 0.6661, 0.1674, 0.0563], ["Si", 0.8332, 0.5003, 0.0565], ["Si", 0.9999, 0.8334, 0.0568], ["Si", 0.9996, 0.334, 0.0572], ["C", 0.1667, 0.5, 0.0712], ["C", 0.3333, 0.8333, 0.0712], ["C", 0.1667, 1.0, 0.0712], ["C", 0.3333, 0.3333, 0.0712], ["C", 0.5, 0.6667, 0.0712], ["C", 0.5, 0.1667, 0.0712], ["C", 0.6667, 0.5, 0.0712], ["C", 0.8333, 0.8333, 0.0712], ["C", 0.6667, 1.0, 0.0712], ["C", 0.8333, 0.3333, 0.0712], ["C", 0.0, 0.6667, 0.0712], ["C", 0.0, 0.1667, 0.0712], ["Si", 0.1667, 0.5, 0.1141], ["Si", 0.3333, 0.8333, 0.1141], ["Si", 0.1667, 1.0, 0.1141], ["Si", 0.3333, 0.3333, 0.1141], ["Si", 0.5, 0.6667, 0.1141], ["Si", 0.5, 0.1667, 0.1141], ["Si", 0.6667, 0.5, 0.1141], ["Si", 0.8333, 0.8333, 0.1141], ["Si", 0.6667, 1.0, 0.1141], ["Si", 0.8333, 0.3333, 0.1141], ["Si", 0.0, 0.6667, 0.1141], ["Si", 0.0, 0.1667, 0.1141], ["C", 0.1667, 0.6667, 0.1284], ["C", 0.3333, 0.0, 0.1284], ["C", 0.1667, 0.1667, 0.1284], ["C", 0.3333, 0.5, 0.1284], ["C", 0.5, 0.8333, 0.1284], ["C", 0.5, 0.3333, 0.1284], ["C", 0.6667, 0.6667, 0.1284], ["C", 0.8333, 0.0, 0.1284], ["C", 0.6667, 0.1667, 0.1284], ["C", 0.8333, 0.5, 0.1284], ["C", 0.0, 0.8333, 0.1284], ["C", 0.0, 0.3333, 0.1284], ["Si", 0.1667, 0.6667, 0.1712], ["Si", 0.3333, 0.0, 0.1712], ["Si", 0.1667, 0.1667, 0.1712], ["Si", 0.3333, 0.5, 0.1712], ["Si", 0.5, 0.8333, 0.1712], ["Si", 0.5, 0.3333, 0.1712], ["Si", 0.6667, 0.6667, 0.1712], ["Si", 0.8333, 0.0, 0.1712], ["Si", 0.6667, 0.1667, 0.1712], ["Si", 0.8333, 0.5, 0.1712], ["Si", 0.0, 0.8333, 0.1712], ["Si", 0.0, 0.3333, 0.1712], ["C", 1.0, 0.5, 0.1854], ["C", 0.1667, 0.8333, 0.1854], ["C", 0.0, 0.0, 0.1854], ["C", 0.1667, 0.3333, 0.1854], ["C", 0.3333, 0.6667, 0.1854], ["C", 0.3333, 0.1667, 0.1854], ["C", 0.5, 0.5, 0.1854], ["C", 0.6667, 0.8333, 0.1854], ["C", 0.5, 1.0, 0.1854], ["C", 0.6667, 0.3333, 0.1854], ["C", 0.8333, 0.6667, 0.1854], ["C", 0.8333, 0.1667, 0.1854], ["Si", 1.0, 0.5, 0.2283], ["Si", 0.1667, 0.8333, 0.2283], ["Si", 0.0, 0.0, 0.2283], ["Si", 0.1667, 0.3333, 0.2283], ["Si", 0.3333, 0.6667, 0.2283], ["Si", 0.3333, 0.1667, 0.2283], ["Si", 0.5, 0.5, 0.2283], ["Si", 0.6667, 0.8333, 0.2283], ["Si", 0.5, 1.0, 0.2283], ["Si", 0.6667, 0.3333, 0.2283], ["Si", 0.8333, 0.6667, 0.2283], ["Si", 0.8333, 0.1667, 0.2283], ["C", 0.1667, 0.6667, 0.2426], ["C", 0.3333, 0.0, 0.2426], ["C", 0.1667, 0.1667, 0.2426], ["C", 0.3333, 0.5, 0.2426], ["C", 0.5, 0.8333, 0.2426], ["C", 0.5, 0.3333, 0.2426], ["C", 0.6667, 0.6667, 0.2426], ["C", 0.8333, 0.0, 0.2426], ["C", 0.6667, 0.1667, 0.2426], ["C", 0.8333, 0.5, 0.2426], ["C", 0.0, 0.8333, 0.2426], ["C", 0.0, 0.3333, 0.2426], ["H", 0.1667, 0.6667, 0.2669], ["H", 0.3333, 0.0, 0.2669], ["H", 0.1667, 0.1667, 0.2669], ["H", 0.3333, 0.5, 0.2669], ["H", 0.5, 0.8333, 0.2669], ["H", 0.5, 0.3333, 0.2669], ["H", 0.6667, 0.6667, 0.2669], ["H", 0.8333, 0.0, 0.2669], ["H", 0.6667, 0.1667, 0.2669], ["H", 0.8333, 0.5, 0.2669], ["H", 0.0, 0.8333, 0.2669], ["H", 0.0, 0.3333, 0.2669], ["Zr", 0.0347, 0.2237, 0.6859], ["O", 0.8519, 0.9971, 0.8969], ["O", 0.3418, 0.1602, 0.659], ["O", 0.1738, 0.8217, 0.6597], ["O", 0.8377, 0.6741, 0.9607], ["O", 0.6755, 0.4366, 0.7791], ["O", 0.5081, 0.5023, 0.6546], ["Zr", 0.4869, 0.65, 0.8109], ["O", 0.3266, 0.1954, 0.9604], ["O", 0.8615, 0.1876, 0.6597], ["O", 0.8449, 0.9919, 0.84], ["O", 0.0775, 0.5105, 0.9051], ["Zr", 0.2578, 0.5988, 0.8746], ["O", 0.6172, 0.9304, 0.7214], ["Ba", 0.493, 0.102, 0.9202], ["O", 0.4844, 0.3592, 0.9092], ["Zr", 0.4268, 0.444, 0.6943], ["O", 0.9846, 0.5099, 0.6578], ["O", 0.5343, 0.882, 0.9053], ["O", 0.9125, 0.3271, 0.7873], ["Zr", 0.0518, 0.6771, 0.9292], ["O", 0.9996, 0.498, 0.9616], ["O", 0.2159, 0.7898, 0.898], ["Zr", 0.6579, 0.9133, 0.8688], ["O", 0.0733, 0.6173, 0.8524], ["O", 0.1462, 0.065, 0.8656], ["Zr", 0.6673, 0.5078, 0.9303], ["O", 0.8381, 0.5284, 0.9061], ["O", 0.6627, 0.8354, 0.6581], ["Zr", 0.8941, 0.4306, 0.8709], ["O", 0.8439, 0.1783, 0.9632], ["Zr", 0.3173, 0.0052, 0.6887], ["O", 0.104, 0.0117, 0.7734], ["Zr", 0.485, 0.9366, 0.7532], ["O", 0.6033, 0.4356, 0.7114], ["O", 0.3202, 0.8089, 0.7103], ["Zr", 0.1527, 0.6322, 0.6874], ["O", 0.9987, 0.633, 0.7172], ["Ba", 0.3694, 0.2017, 0.8205], ["O", 0.6654, 0.6952, 0.9154], ["Zr", 0.5751, 0.2853, 0.7478], ["O", 0.3542, 0.5527, 0.9104], ["O", 0.3806, 0.2556, 0.7602], ["O", 0.0017, 0.7947, 0.8248], ["Zr", 0.9828, 0.4414, 0.7488], ["O", 0.1493, 0.3839, 0.7641], ["O", 0.1381, 0.9453, 0.714], ["O", 0.1537, 0.8167, 0.9625], ["O", 0.6827, 0.8395, 0.9637], ["O", 0.0177, 0.6164, 0.7793], ["Zr", 0.1696, 0.2087, 0.7515], ["O", 0.0891, 0.1762, 0.8146], ["O", 0.0857, 0.438, 0.7082], ["Zr", 0.5044, 0.8179, 0.6864], ["O", 0.4632, 0.0933, 0.7225], ["O", 0.6267, 0.0492, 0.8447], ["O", 0.1664, 0.3495, 0.964], ["O", 0.6604, 0.3539, 0.9607], ["Zr", 0.9824, 0.3186, 0.9335], ["Zr", 0.021, 0.1603, 0.8673], ["Zr", 0.1281, 0.3798, 0.8116], ["O", 0.1849, 0.398, 0.8592], ["O", 0.1101, 0.2474, 0.9102], ["O", 0.823, 0.6501, 0.6612], ["O", 0.4808, 0.9792, 0.6598], ["O", 0.7915, 0.3516, 0.7264], ["O", 0.2849, 0.9153, 0.8397], ["Zr", 0.812, 0.5921, 0.805], ["O", 0.803, 0.0103, 0.7817], ["Ba", 0.832, 0.853, 0.7062], ["Zr", 0.9174, 0.9326, 0.8004], ["O", 0.9281, 0.2793, 0.8418], ["O", 0.1964, 0.3576, 0.6568], ["Zr", 0.1878, 0.7488, 0.8119], ["O", 0.4875, 0.7181, 0.8543], ["O", 0.3323, 0.6686, 0.9644], ["O", 0.4926, 0.5103, 0.9615], ["O", 0.2702, 0.8697, 0.7724], ["Zr", 0.1119, 0.8621, 0.8679], ["Zr", 0.7913, 0.4744, 0.6882], ["O", 0.5034, 0.9747, 0.9629], ["O", 0.9923, 0.9986, 0.9633], ["Zr", 0.7663, 0.137, 0.8087], ["Zr", 0.4982, 0.7325, 0.9362], ["O", 0.3618, 0.4404, 0.8083], ["O", 0.7701, 0.4561, 0.84], ["O", 0.6752, 0.3345, 0.6575], ["O", 0.7036, 0.7039, 0.8126], ["O", 0.2609, 0.6118, 0.819], ["O", 0.464, 0.6312, 0.7078], ["O", 0.9803, 0.1206, 0.7255], ["Zr", 0.8587, 0.8731, 0.9311], ["Zr", 0.3119, 0.3458, 0.9319], ["O", 0.836, 0.2585, 0.8998], ["O", 0.8813, 0.7671, 0.7663], ["O", 0.2423, 0.2748, 0.709], ["O", 0.4851, 0.7901, 0.7811], ["O", 0.5987, 0.1273, 0.7776], ["Zr", 0.0808, 0.822, 0.7506], ["O", 0.9885, 0.8166, 0.9075], ["O", 0.3218, 0.6639, 0.6573], ["O", 0.0069, 0.0361, 0.661]]}, "structure_after_r2scan": {"lattice_angstrom": [[9.228, 5.328, 0.0], [-9.228, 5.328, 0.0], [0.0, 0.0, 44.115]], "sites_fractional": [["Si", 0.9951, 0.4981, 0.6201], ["Si", 0.1656, 0.8298, 0.6222], ["Si", 0.001, 0.0051, 0.6235], ["Si", 0.1739, 0.3379, 0.6202], ["Si", 0.3304, 0.6637, 0.6195], ["Si", 0.3343, 0.1655, 0.6217], ["Si", 0.5025, 0.5001, 0.6184], ["Si", 0.6676, 0.8329, 0.6209], ["Si", 0.4968, 0.9958, 0.6222], ["Si", 0.6654, 0.3301, 0.6203], ["Si", 0.8305, 0.6629, 0.6234], ["Si", 0.8363, 0.1683, 0.6226], ["C", 0.1637, 0.6646, 0.6067], ["C", 0.3319, 0.9975, 0.6076], ["C", 0.1683, 0.1671, 0.6075], ["C", 0.3362, 0.502, 0.6055], ["C", 0.4992, 0.8317, 0.6072], ["C", 0.4995, 0.3305, 0.6064], ["C", 0.6699, 0.6682, 0.6068], ["C", 0.834, 0.0008, 0.6078], ["C", 0.6659, 0.1628, 0.6082], ["C", 0.8306, 0.499, 0.6066], ["C", 0.9988, 0.8336, 0.6099], ["C", 0.0021, 0.3345, 0.6073], ["Si", 0.1659, 0.6663, 0.5639], ["Si", 0.3329, 0.9994, 0.5645], ["Si", 0.1667, 0.1663, 0.5645], ["Si", 0.3336, 0.5003, 0.5634], ["Si", 0.4999, 0.8332, 0.5642], ["Si", 0.4996, 0.3322, 0.5639], ["Si", 0.6681, 0.6674, 0.5641], ["Si", 0.8337, 0.0003, 0.5647], ["Si", 0.6664, 0.1653, 0.5647], ["Si", 0.8326, 0.5002, 0.5641], ["Si", 0.9994, 0.8334, 0.5653], ["Si", 0.0002, 0.3333, 0.5643], ["C", 0.1667, 0.5, 0.55], ["C", 0.3333, 0.8333, 0.55], ["C", 0.1667, 1.0, 0.55], ["C", 0.3333, 0.3333, 0.55], ["C", 0.5, 0.6667, 0.55], ["C", 0.5, 0.1667, 0.55], ["C", 0.6667, 0.5, 0.55], ["C", 0.8333, 0.8333, 0.55], ["C", 0.6667, 1.0, 0.55], ["C", 0.8333, 0.3333, 0.55], ["C", 0.0, 0.6667, 0.55], ["C", 0.0, 0.1667, 0.55], ["Si", 0.1667, 0.5, 0.5071], ["Si", 0.3333, 0.8333, 0.5071], ["Si", 0.1667, 1.0, 0.5071], ["Si", 0.3333, 0.3333, 0.5071], ["Si", 0.5, 0.6667, 0.5071], ["Si", 0.5, 0.1667, 0.5071], ["Si", 0.6667, 0.5, 0.5071], ["Si", 0.8333, 0.8333, 0.5071], ["Si", 0.6667, 1.0, 0.5071], ["Si", 0.8333, 0.3333, 0.5071], ["Si", 0.0, 0.6667, 0.5071], ["Si", 0.0, 0.1667, 0.5071], ["C", 0.1667, 0.6667, 0.4928], ["C", 0.3333, 0.0, 0.4928], ["C", 0.1667, 0.1667, 0.4928], ["C", 0.3333, 0.5, 0.4928], ["C", 0.5, 0.8333, 0.4928], ["C", 0.5, 0.3333, 0.4928], ["C", 0.6667, 0.6667, 0.4928], ["C", 0.8333, 0.0, 0.4928], ["C", 0.6667, 0.1667, 0.4928], ["C", 0.8333, 0.5, 0.4928], ["C", 0.0, 0.8333, 0.4928], ["C", 0.0, 0.3333, 0.4928], ["Si", 0.1667, 0.6667, 0.45], ["Si", 0.3333, 0.0, 0.45], ["Si", 0.1667, 0.1667, 0.45], ["Si", 0.3333, 0.5, 0.45], ["Si", 0.5, 0.8333, 0.45], ["Si", 0.5, 0.3333, 0.45], ["Si", 0.6667, 0.6667, 0.45], ["Si", 0.8333, 0.0, 0.45], ["Si", 0.6667, 0.1667, 0.45], ["Si", 0.8333, 0.5, 0.45], ["Si", 0.0, 0.8333, 0.45], ["Si", 0.0, 0.3333, 0.45], ["C", 1.0, 0.5, 0.4358], ["C", 0.1667, 0.8333, 0.4358], ["C", 0.0, 0.0, 0.4358], ["C", 0.1667, 0.3333, 0.4358], ["C", 0.3333, 0.6667, 0.4358], ["C", 0.3333, 0.1667, 0.4358], ["C", 0.5, 0.5, 0.4358], ["C", 0.6667, 0.8333, 0.4358], ["C", 0.5, 1.0, 0.4358], ["C", 0.6667, 0.3333, 0.4358], ["C", 0.8333, 0.6667, 0.4358], ["C", 0.8333, 0.1667, 0.4358], ["Si", 1.0, 0.5, 0.3929], ["Si", 0.1667, 0.8333, 0.3929], ["Si", 0.0, 0.0, 0.3929], ["Si", 0.1667, 0.3333, 0.3929], ["Si", 0.3333, 0.6667, 0.3929], ["Si", 0.3333, 0.1667, 0.3929], ["Si", 0.5, 0.5, 0.3929], ["Si", 0.6667, 0.8333, 0.3929], ["Si", 0.5, 1.0, 0.3929], ["Si", 0.6667, 0.3333, 0.3929], ["Si", 0.8333, 0.6667, 0.3929], ["Si", 0.8333, 0.1667, 0.3929], ["C", 0.1667, 0.6667, 0.3786], ["C", 0.3333, 0.0, 0.3786], ["C", 0.1667, 0.1667, 0.3786], ["C", 0.3333, 0.5, 0.3786], ["C", 0.5, 0.8333, 0.3786], ["C", 0.5, 0.3333, 0.3786], ["C", 0.6667, 0.6667, 0.3786], ["C", 0.8333, 0.0, 0.3786], ["C", 0.6667, 0.1667, 0.3786], ["C", 0.8333, 0.5, 0.3786], ["C", 0.0, 0.8333, 0.3786], ["C", 0.0, 0.3333, 0.3786], ["H", 0.1667, 0.6667, 0.3544], ["H", 0.3333, 0.0, 0.3544], ["H", 0.1667, 0.1667, 0.3544], ["H", 0.3333, 0.5, 0.3544], ["H", 0.5, 0.8333, 0.3544], ["H", 0.5, 0.3333, 0.3544], ["H", 0.6667, 0.6667, 0.3544], ["H", 0.8333, 0.0, 0.3544], ["H", 0.6667, 0.1667, 0.3544], ["H", 0.8333, 0.5, 0.3544], ["H", 0.0, 0.8333, 0.3544], ["H", 0.0, 0.3333, 0.3544], ["Si", 0.0, 0.4991, 0.9999], ["Si", 0.1651, 0.8313, 0.9995], ["Si", 0.9999, 0.0012, 0.0007], ["Si", 0.1661, 0.3353, 0.0013], ["Si", 0.3327, 0.6677, 0.0011], ["Si", 0.331, 0.1685, 0.9985], ["Si", 0.498, 0.5007, 0.9998], ["Si", 0.6689, 0.8354, 0.0011], ["Si", 0.4993, 0.9968, 0.9989], ["Si", 0.6653, 0.3351, 0.9985], ["Si", 0.8346, 0.6677, 0.9994], ["Si", 0.8318, 0.167, 0.0004], ["C", 0.1654, 0.6659, 0.0144], ["C", 0.3321, 0.0008, 0.0125], ["C", 0.1661, 0.1678, 0.0142], ["C", 0.3335, 0.5007, 0.0146], ["C", 0.5011, 0.8328, 0.0148], ["C", 0.4988, 0.3341, 0.0133], ["C", 0.6669, 0.666, 0.0136], ["C", 0.8335, 0.0015, 0.0147], ["C", 0.665, 0.1681, 0.0133], ["C", 0.8335, 0.5007, 0.0132], ["C", 0.9995, 0.8335, 0.014], ["C", 0.9991, 0.3338, 0.0146], ["Si", 0.1662, 0.6664, 0.057], ["Si", 0.333, 0.0003, 0.0561], ["Si", 0.1667, 0.1666, 0.057], ["Si", 0.3337, 0.5, 0.0572], ["Si", 0.5004, 0.8334, 0.0572], ["Si", 0.4996, 0.3332, 0.0565], ["Si", 0.6665, 0.6661, 0.0568], ["Si", 0.8331, 0.0003, 0.0572], ["Si", 0.6661, 0.167, 0.0564], ["Si", 0.8333, 0.5001, 0.0566], ["Si", 0.9998, 0.833, 0.0568], ["Si", 0.9998, 0.3335, 0.0572], ["C", 0.1667, 0.5, 0.0712], ["C", 0.3333, 0.8333, 0.0712], ["C", 0.1667, 1.0, 0.0712], ["C", 0.3333, 0.3333, 0.0712], ["C", 0.5, 0.6667, 0.0712], ["C", 0.5, 0.1667, 0.0712], ["C", 0.6667, 0.5, 0.0712], ["C", 0.8333, 0.8333, 0.0712], ["C", 0.6667, 1.0, 0.0712], ["C", 0.8333, 0.3333, 0.0712], ["C", 0.0, 0.6667, 0.0712], ["C", 0.0, 0.1667, 0.0712], ["Si", 0.1667, 0.5, 0.1141], ["Si", 0.3333, 0.8333, 0.1141], ["Si", 0.1667, 1.0, 0.1141], ["Si", 0.3333, 0.3333, 0.1141], ["Si", 0.5, 0.6667, 0.1141], ["Si", 0.5, 0.1667, 0.1141], ["Si", 0.6667, 0.5, 0.1141], ["Si", 0.8333, 0.8333, 0.1141], ["Si", 0.6667, 1.0, 0.1141], ["Si", 0.8333, 0.3333, 0.1141], ["Si", 0.0, 0.6667, 0.1141], ["Si", 0.0, 0.1667, 0.1141], ["C", 0.1667, 0.6667, 0.1284], ["C", 0.3333, 0.0, 0.1284], ["C", 0.1667, 0.1667, 0.1284], ["C", 0.3333, 0.5, 0.1284], ["C", 0.5, 0.8333, 0.1284], ["C", 0.5, 0.3333, 0.1284], ["C", 0.6667, 0.6667, 0.1284], ["C", 0.8333, 0.0, 0.1284], ["C", 0.6667, 0.1667, 0.1284], ["C", 0.8333, 0.5, 0.1284], ["C", 0.0, 0.8333, 0.1284], ["C", 0.0, 0.3333, 0.1284], ["Si", 0.1667, 0.6667, 0.1712], ["Si", 0.3333, 0.0, 0.1712], ["Si", 0.1667, 0.1667, 0.1712], ["Si", 0.3333, 0.5, 0.1712], ["Si", 0.5, 0.8333, 0.1712], ["Si", 0.5, 0.3333, 0.1712], ["Si", 0.6667, 0.6667, 0.1712], ["Si", 0.8333, 0.0, 0.1712], ["Si", 0.6667, 0.1667, 0.1712], ["Si", 0.8333, 0.5, 0.1712], ["Si", 0.0, 0.8333, 0.1712], ["Si", 0.0, 0.3333, 0.1712], ["C", 1.0, 0.5, 0.1854], ["C", 0.1667, 0.8333, 0.1854], ["C", 0.0, 0.0, 0.1854], ["C", 0.1667, 0.3333, 0.1854], ["C", 0.3333, 0.6667, 0.1854], ["C", 0.3333, 0.1667, 0.1854], ["C", 0.5, 0.5, 0.1854], ["C", 0.6667, 0.8333, 0.1854], ["C", 0.5, 1.0, 0.1854], ["C", 0.6667, 0.3333, 0.1854], ["C", 0.8333, 0.6667, 0.1854], ["C", 0.8333, 0.1667, 0.1854], ["Si", 1.0, 0.5, 0.2283], ["Si", 0.1667, 0.8333, 0.2283], ["Si", 0.0, 0.0, 0.2283], ["Si", 0.1667, 0.3333, 0.2283], ["Si", 0.3333, 0.6667, 0.2283], ["Si", 0.3333, 0.1667, 0.2283], ["Si", 0.5, 0.5, 0.2283], ["Si", 0.6667, 0.8333, 0.2283], ["Si", 0.5, 1.0, 0.2283], ["Si", 0.6667, 0.3333, 0.2283], ["Si", 0.8333, 0.6667, 0.2283], ["Si", 0.8333, 0.1667, 0.2283], ["C", 0.1667, 0.6667, 0.2426], ["C", 0.3333, 0.0, 0.2426], ["C", 0.1667, 0.1667, 0.2426], ["C", 0.3333, 0.5, 0.2426], ["C", 0.5, 0.8333, 0.2426], ["C", 0.5, 0.3333, 0.2426], ["C", 0.6667, 0.6667, 0.2426], ["C", 0.8333, 0.0, 0.2426], ["C", 0.6667, 0.1667, 0.2426], ["C", 0.8333, 0.5, 0.2426], ["C", 0.0, 0.8333, 0.2426], ["C", 0.0, 0.3333, 0.2426], ["H", 0.1667, 0.6667, 0.2669], ["H", 0.3333, 0.0, 0.2669], ["H", 0.1667, 0.1667, 0.2669], ["H", 0.3333, 0.5, 0.2669], ["H", 0.5, 0.8333, 0.2669], ["H", 0.5, 0.3333, 0.2669], ["H", 0.6667, 0.6667, 0.2669], ["H", 0.8333, 0.0, 0.2669], ["H", 0.6667, 0.1667, 0.2669], ["H", 0.8333, 0.5, 0.2669], ["H", 0.0, 0.8333, 0.2669], ["H", 0.0, 0.3333, 0.2669], ["Zr", 0.0289, 0.2123, 0.6851], ["O", 0.8495, 0.993, 0.8999], ["O", 0.34, 0.158, 0.6591], ["O", 0.1725, 0.8188, 0.6598], ["O", 0.8345, 0.6687, 0.961], ["O", 0.664, 0.4102, 0.7806], ["O", 0.5095, 0.5006, 0.6548], ["Zr", 0.4743, 0.6259, 0.8096], ["O", 0.3258, 0.1875, 0.9613], ["O", 0.8581, 0.1828, 0.6595], ["O", 0.8643, 0.9365, 0.8466], ["O", 0.0783, 0.498, 0.9054], ["Zr", 0.2576, 0.5794, 0.8744], ["O", 0.6096, 0.9137, 0.7218], ["Ba", 0.539, 0.1085, 0.9185], ["O", 0.4882, 0.3485, 0.9099], ["Zr", 0.4175, 0.4328, 0.6932], ["O", 0.983, 0.5048, 0.6578], ["O", 0.5339, 0.8578, 0.9042], ["O", 0.9067, 0.313, 0.7877], ["Zr", 0.0548, 0.669, 0.9298], ["O", 0.001, 0.492, 0.9619], ["O", 0.2138, 0.7774, 0.8978], ["Zr", 0.6636, 0.8731, 0.8697], ["O", 0.0738, 0.6022, 0.8527], ["O", 0.1609, 0.0567, 0.868], ["Zr", 0.6697, 0.4997, 0.9302], ["O", 0.839, 0.518, 0.906], ["O", 0.6616, 0.8313, 0.6582], ["Zr", 0.8956, 0.4173, 0.8715], ["O", 0.8416, 0.174, 0.9634], ["Zr", 0.312, 0.9998, 0.6883], ["O", 0.0959, 0.9962, 0.7738], ["Zr", 0.4705, 0.9159, 0.7527], ["O", 0.5968, 0.4271, 0.7112], ["O", 0.3166, 0.8008, 0.7103], ["Zr", 0.1492, 0.6228, 0.6876], ["O", 0.9944, 0.626, 0.7164], ["Ba", 0.3553, 0.1767, 0.8192], ["O", 0.6693, 0.6886, 0.9137], ["Zr", 0.5677, 0.2734, 0.7466], ["O", 0.3505, 0.5336, 0.9103], ["O", 0.3728, 0.2399, 0.7588], ["O", 0.9991, 0.7737, 0.8245], ["Zr", 0.9766, 0.4254, 0.7491], ["O", 0.1359, 0.3559, 0.7643], ["O", 0.137, 0.942, 0.7151], ["O", 0.15, 0.8091, 0.9628], ["O", 0.6796, 0.8314, 0.9634], ["O", 0.0099, 0.5991, 0.7784], ["Zr", 0.1608, 0.1878, 0.75], ["O", 0.0808, 0.1506, 0.817], ["O", 0.0819, 0.4296, 0.7085], ["Zr", 0.5006, 0.8122, 0.6855], ["O", 0.4605, 0.0819, 0.7218], ["O", 0.6392, 0.014, 0.8456], ["O", 0.1683, 0.3439, 0.9638], ["O", 0.6632, 0.3509, 0.9612], ["Zr", 0.9861, 0.3104, 0.9343], ["Zr", 0.0215, 0.1363, 0.8687], ["Zr", 0.116, 0.3535, 0.8124], ["O", 0.1765, 0.378, 0.8595], ["O", 0.1092, 0.2312, 0.911], ["O", 0.8212, 0.645, 0.6612], ["O", 0.4787, 0.9753, 0.6598], ["O", 0.787, 0.3442, 0.7265], ["O", 0.2809, 0.8971, 0.8386], ["Zr", 0.8031, 0.5719, 0.805], ["O", 0.7929, 0.9949, 0.788], ["Ba", 0.8247, 0.8401, 0.706], ["Zr", 0.913, 0.9134, 0.8027], ["O", 0.9181, 0.2531, 0.8422], ["O", 0.1955, 0.3528, 0.6572], ["Zr", 0.1796, 0.728, 0.8119], ["O", 0.4791, 0.6865, 0.8536], ["O", 0.336, 0.6677, 0.9642], ["O", 0.4935, 0.5055, 0.9612], ["O", 0.2602, 0.8525, 0.772], ["Zr", 0.1118, 0.8483, 0.8686], ["Zr", 0.7874, 0.4684, 0.688], ["O", 0.5004, 0.9798, 0.9631], ["O", 0.9933, 0.9956, 0.9637], ["Zr", 0.7466, 0.1281, 0.8083], ["Zr", 0.4959, 0.7114, 0.9359], ["O", 0.349, 0.4162, 0.8078], ["O", 0.7695, 0.4375, 0.84], ["O", 0.6722, 0.33, 0.6575], ["O", 0.692, 0.679, 0.8124], ["O", 0.2503, 0.5875, 0.8182], ["O", 0.4528, 0.6195, 0.7065], ["O", 0.9695, 0.1065, 0.7244], ["Zr", 0.8612, 0.8655, 0.9325], ["Zr", 0.3111, 0.3271, 0.9323], ["O", 0.8323, 0.2527, 0.9017], ["O", 0.8741, 0.7506, 0.7669], ["O", 0.2341, 0.2607, 0.7081], ["O", 0.4713, 0.7693, 0.78], ["O", 0.5825, 0.1076, 0.7777], ["Zr", 0.0726, 0.8072, 0.7506], ["O", 0.988, 0.8065, 0.9079], ["O", 0.3179, 0.6592, 0.6572], ["O", 0.0037, 0.0292, 0.6606]]}, "definitions": "The barrier for holes is the channel's valence edge less the insulator's, and that for electrons is the insulator's conduction edge less the channel's. By our own rule, the glass's valence edge passes over one filled level for every 20 anions, which in oxides usually puts it 0.2 to 0.7 eV under the highest, and with nitrogen can put it further. Its conduction edge passes over up to as many empty levels that are spread over fewer than ten atoms.", "run_times": ["r²SCAN and HSE06 on the channel's crystal (8 atoms): 8 s on 16 vCPUs (Intel Xeon).", "melt, quench and vibrations of the glass with PET-MAD, 6 runs (99 atoms): 1,685 to 2,262 s each on 4 vCPUs (AMD EPYC, Intel Xeon).", "r²SCAN relaxation of the glass in the DFT code, 6 runs (99 atoms): 126 to 374 s each on 16 vCPUs (AMD EPYC).", "levels of the glass in the DFT code, once with HSE06 and twice with dielectric-dependent PBE0, 6 runs (99 atoms): 277 to 723 s each on 16 vCPUs (AMD EPYC, Intel Xeon).", "melt and quench of the insulator on the channel with PET-MAD, 10 runs (270 atoms): 706 to 1,478 s each on 16 vCPUs (AMD EPYC, Intel Xeon).", "r²SCAN relaxation of the stack in the DFT code, 10 runs (366 atoms): 231 to 493 s each on 16 vCPUs (AMD EPYC, Intel Xeon)."]}